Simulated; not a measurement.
{"material": "amorphous SiO₂/largely crystalline HfO₂ with an oxide layer of 75% Mo and 25% Gd", "family": "dipole layers between amorphous silica and largely crystalline hafnia", "design": {"dopant": "Mo", "codopant": "Gd", "share": 25}, "added_cations_1e14_per_cm2": {"Gd": 1.81, "Mo": 5.44}, "method": "Learned potentials made this structure. NEP89 quenched the two films, and PET-MAD relaxed them, and then, with every mass set to 25 u, melted the middle of the stack at 5000 K, held it at 3200 K for 4.5 ps, cooled it to 1400 K in 9 ps and then to 100 K, and relaxed it. r²SCAN in VASP at 420 eV (PAW, Γ point, dipole correction) then relaxed it for up to 12 steps, towards 0.12 eV/Å. Atoms tagged 0 stayed where the potentials put them, and those tagged 2 moved as one body. A threshold shift is the vacuum step of a blank, which is the same stack with a layer of HfO₂, less this stack's. The learned potential is poor for open 4f shells, so it melted Y in place of Gd, and only the DFT relaxation tells the two apart. There Gd is trivalent, with its 4f electrons held in the core, so their levels are left out of the gap. Our DFT code has no PAW file of Eu, Gd or Yb with 4f in the core, so VASP calculated these cells. The undoped ones are our DFT code's.", "check_against_measurements": "This method missed its check: for six elements, differences between mean shifts were 0.32 V off, where 0.25 was allowed and predicting no change gives 0.44. That supports a large change's direction, and not its size. The other quantities are unchecked. Measured with Gd alone, in other stacks: about −0.35 V from a cap of unknown dose, though +0.11 V without the gate's silicon overlayer (Caraveo-Frescas et al., Applied Physics Letters, 2012). No measured shift was compared for Mo.", "limits": "There is no silicon channel, gate metal or fixed charge, and the layer was put at the interface by hand. The potentials have no explicit long-range electrostatics. PET-MAD's energies favour large dipoles more than r²SCAN's do, so it probably exaggerates differences between layers. The slab's free faces can set its gap. The melt's height is fixed by an assumed volume for each oxide, which the added thickness mostly repeats.", "note": "This is one small glass. Its step scatters from glass to glass by 0.6 to 1.2 V, depending on the layer, so only the mean of many is a prediction. A state's shares are of its weight inside VASP's PAW spheres, and another division would give other shares.", "zero_of_the_shifts": "The blank only adds HfO₂ to HfO₂, which should shift nothing, yet its vacuum step lies 0.26 ± 0.05 V from that of the stack with no layer, for an unknown cause. So the zero of these shifts is unsure by about that much, and those from the blank were mostly more negative than the measured ones.", "threshold_shift_of_all_cells_V": {"mean": -0.372, "standard_error": 0.076, "cells": 127, "mean_from_the_stack_with_no_layer": -0.111}, "r2SCAN": {"vacuum_step_hafnia_less_silica_eV": -1.381, "slab_gap_eV": 2.04, "highest_filled_state_shares": {"O": 0.94, "Si": 0.0, "Hf": 0.06, "Mo": 0.0, "Gd": 0.0}, "lowest_empty_state_shares": {"O": 0.24, "Si": 0.0, "Hf": 0.04, "Mo": 0.71, "Gd": 0.0}, "threshold_shift_V": -0.211, "largest_force_left_eV_per_angstrom": 0.479, "dopants": {"Gd": {"effective_coordination_number": 5.53, "oxygen_bond_angstrom": 2.297, "share_of_its_oxygens_on_Si": 0.42, "share_of_its_oxygens_on_Hf": 0.17}, "Mo": {"effective_coordination_number": 3.96, "oxygen_bond_angstrom": 1.797, "share_of_its_oxygens_on_Si": 0.08, "share_of_its_oxygens_on_Hf": 0.46}}, "Si_O_Si_bridges": 45, "oxygens_on_one_Si": 6, "O_O_bonds": 0}, "structure_from_the_learned_potentials": {"cell_angstrom": [10.5, 10.5, 30.0], "elements": "O O O Si O Si O Si O O O Si Si O Si O Si O O Si O O O Si Si O O O Si Si O Si O Si O Si O Si O Si O O Si O Si O O O O Si O O O O O O O O O O Si O Si O Si O O O O O Si O O O O O Hf O Hf Hf Hf Hf O O O O Hf O O Hf O O Hf O O Hf O O Hf O O O Hf O O O O Hf O Hf Hf O O O Hf O Hf O Hf O Hf O O Hf O O O O O O O O O O Hf Hf O Hf O Hf O O Hf O O O O Mo O O O O O O O Mo Mo O O O Mo Mo O Gd O Mo O O O O O Gd O", "tags": "00010110010111000001011011011100011010101001101101001010110000110101000111112111221121212222221222112111212122122211121211122221211211212212211211111111111111111111111111111", "positions_angstrom": [[5.747, 2.725, 7.412], [1.735, 3.892, 5.443], [0.318, 4.396, 7.59], [6.326, 3.013, 8.854], [6.294, 5.914, 7.272], [4.878, 3.712, 11.265], [1.69, 3.906, 9.762], [0.259, 4.372, 5.962], [9.318, 0.576, 5.181], [7.692, 5.806, 12.47], [5.131, 6.697, 5.176], [9.806, 8.968, 11.033], [0.58, 4.934, 9.105], [0.624, 2.404, 11.689], [8.843, 1.992, 5.842], [10.344, 5.91, 5.559], [7.461, 5.685, 8.374], [9.013, 8.357, 5.821], [1.593, 8.544, 7.545], [6.698, 9.116, 10.795], [6.5, 4.325, 5.221], [5.705, 9.078, 9.506], [10.126, 10.336, 11.897], [5.953, 2.95, 5.823], [1.564, 7.993, 9.064], [6.239, 7.852, 11.713], [3.918, 0.04, 8.408], [9.812, 4.921, 10.089], [0.134, 7.405, 13.506], [4.264, 8.965, 8.761], [9.634, 3.344, 5.352], [9.035, 6.769, 6.023], [1.346, 0.962, 8.214], [1.823, 3.588, 11.344], [5.967, 2.674, 11.954], [6.416, 5.857, 5.642], [0.401, 8.781, 9.872], [2.049, 9.017, 6.063], [6.926, 1.744, 9.669], [10.226, 0.905, 8.245], [7.132, 6.353, 9.821], [4.352, 7.884, 7.515], [3.193, 3.701, 6.171], [1.284, 6.413, 9.055], [6.587, 6.287, 11.372], [0.735, 9.336, 5.205], [3.037, 8.383, 9.68], [5.327, 5.267, 11.463], [9.304, 1.963, 7.411], [6.977, 1.589, 11.285], [8.743, 6.346, 7.596], [9.842, 10.011, 7.518], [1.294, 4.758, 12.298], [4.4, 3.028, 5.258], [8.294, 8.995, 10.438], [3.531, 5.275, 6.652], [5.037, 3.53, 9.666], [3.374, 3.212, 11.639], [7.236, 1.981, 5.506], [2.794, 10.474, 6.17], [9.833, 9.723, 5.918], [7.792, 6.409, 5.068], [9.964, 1.329, 11.308], [4.349, 7.666, 18.924], [3.943, 6.858, 6.278], [9.776, 1.108, 9.745], [7.516, 4.09, 8.691], [9.984, 7.742, 12.068], [2.828, 7.73, 5.465], [3.059, 2.506, 7.293], [2.815, 0.906, 7.523], [6.598, 0.042, 11.612], [2.305, 8.521, 17.397], [7.734, 7.71, 14.819], [7.32, 8.397, 19.361], [4.074, 1.205, 15.126], [0.489, 5.598, 24.502], [7.144, 2.789, 16.493], [7.47, 7.065, 20.829], [9.386, 4.122, 19.832], [2.24, 8.263, 23.397], [7.488, 5.599, 24.502], [8.007, 0.664, 14.84], [2.145, 1.601, 19.17], [7.49, 6.851, 22.918], [8.581, 0.7, 19.599], [9.238, 8.262, 23.4], [5.633, 2.816, 21.295], [7.487, 4.127, 23.114], [5.736, 3.012, 23.404], [0.488, 9.378, 23.114], [9.237, 4.451, 24.929], [7.49, 0.347, 24.508], [7.486, 1.601, 22.926], [6.812, 9.912, 17.554], [0.488, 0.346, 24.508], [5.743, 9.7, 24.929], [2.238, 4.449, 24.931], [1.987, 3.679, 19.378], [9.068, 2.88, 21.304], [7.491, 9.38, 23.111], [5.659, 8.133, 21.243], [2.915, 6.504, 17.825], [1.274, 6.72, 18.873], [5.733, 1.643, 24.88], [0.625, 4.897, 20.56], [2.237, 6.891, 24.869], [7.54, 9.472, 15.794], [5.738, 6.894, 24.872], [3.987, 5.599, 24.5], [2.034, 10.157, 18.774], [3.985, 4.126, 23.112], [9.236, 9.698, 24.932], [9.24, 1.641, 24.88], [0.476, 7.004, 20.622], [8.818, 6.0, 19.794], [5.454, 9.448, 19.075], [2.236, 1.639, 24.882], [8.973, 9.476, 18.893], [5.736, 4.453, 24.926], [7.39, 1.754, 20.806], [7.289, 3.417, 19.397], [0.071, 3.497, 18.444], [2.236, 3.009, 23.407], [0.488, 6.85, 22.916], [3.989, 6.852, 22.916], [2.241, 9.697, 24.927], [5.566, 5.049, 17.894], [9.241, 6.892, 24.874], [6.17, 5.471, 14.897], [2.274, 7.716, 21.243], [0.488, 1.599, 22.925], [5.877, 0.498, 20.264], [3.946, 5.02, 13.508], [9.236, 3.011, 23.406], [4.07, 6.874, 20.817], [3.985, 1.6, 22.924], [5.741, 8.263, 23.398], [9.23, 8.066, 21.25], [3.99, 0.346, 24.507], [3.993, 9.379, 23.113], [2.251, 4.607, 17.571], [3.927, 1.556, 20.732], [0.488, 4.126, 23.114], [2.44, 9.439, 15.068], [5.478, 9.328, 15.24], [5.931, 5.603, 20.607], [5.578, 4.211, 19.353], [8.22, 3.754, 14.007], [4.336, 2.902, 19.11], [8.524, 1.996, 11.797], [0.64, 7.059, 16.354], [2.552, 2.947, 21.261], [1.638, 4.347, 14.924], [0.881, 10.46, 17.013], [7.773, 5.889, 14.679], [3.979, 10.154, 15.754], [10.492, 8.748, 14.468], [8.546, 5.376, 16.196], [3.555, 10.099, 20.124], [2.611, 5.664, 14.28], [0.815, 8.845, 16.165], [9.881, 6.04, 13.96], [0.234, 4.697, 16.542], [1.742, 7.13, 13.453], [8.264, 2.449, 15.281], [3.525, 5.262, 19.723], [3.308, 6.421, 15.775], [4.107, 10.334, 17.591], [9.871, 2.66, 15.929], [0.383, 9.204, 19.5], [9.573, 4.571, 12.176], [9.294, 9.077, 16.89]]}, "structure_after_r2SCAN": {"cell_angstrom": [10.5, 10.5, 30.0], "elements": "O O O Si O Si O Si O O O Si Si O Si O Si O O Si O O O Si Si O O O Si Si O Si O Si O Si O Si O Si O O Si O Si O O O O Si O O O O O O O O O O Si O Si O Si O O O O O Si O O O O O Hf O Hf Hf Hf Hf O O O O Hf O O Hf O O Hf O O Hf O O Hf O O O Hf O O O O Hf O Hf Hf O O O Hf O Hf O Hf O Hf O O Hf O O O O O O O O O O Hf Hf O Hf O Hf O O Hf O O O O Mo O O O O O O O Mo Mo O O O Mo Mo O Gd O Mo O O O O O Gd O", "tags": "00010110010111000001011011011100011010101001101101001010110000110101000111112111221121212222221222112111212122122211121211122221211211212212211211111111111111111111111111111", "positions_angstrom": [[5.747, 2.725, 7.412], [1.735, 3.892, 5.443], [0.318, 4.396, 7.59], [6.324, 3.019, 8.856], [6.294, 5.914, 7.272], [4.865, 3.7, 11.289], [1.683, 3.924, 9.807], [0.259, 4.372, 5.962], [9.318, 0.576, 5.181], [7.638, 5.802, 12.469], [5.131, 6.697, 5.176], [9.808, 8.927, 11.048], [0.575, 4.93, 9.11], [0.628, 2.36, 11.696], [8.843, 1.992, 5.842], [10.344, 5.91, 5.559], [7.461, 5.685, 8.374], [9.013, 8.357, 5.821], [1.593, 8.544, 7.545], [6.696, 9.094, 10.788], [6.5, 4.325, 5.221], [5.716, 9.07, 9.492], [10.1, 10.307, 11.902], [5.953, 2.95, 5.823], [1.569, 7.985, 9.062], [6.197, 7.848, 11.714], [3.918, 0.04, 8.408], [9.802, 4.89, 10.092], [0.039, 7.384, 13.586], [4.268, 8.964, 8.758], [9.634, 3.344, 5.352], [9.035, 6.769, 6.023], [1.346, 0.962, 8.214], [1.809, 3.567, 11.383], [5.963, 2.654, 11.956], [6.416, 5.857, 5.642], [0.415, 8.766, 9.893], [2.049, 9.017, 6.063], [6.921, 1.745, 9.664], [10.226, 0.905, 8.245], [7.073, 6.318, 9.829], [4.352, 7.884, 7.515], [3.193, 3.701, 6.171], [1.265, 6.412, 9.036], [6.522, 6.278, 11.378], [0.735, 9.336, 5.205], [3.044, 8.37, 9.677], [5.264, 5.258, 11.547], [9.304, 1.963, 7.411], [6.974, 1.574, 11.277], [8.743, 6.346, 7.596], [9.842, 10.011, 7.518], [1.27, 4.697, 12.386], [4.4, 3.028, 5.258], [8.294, 8.939, 10.452], [3.531, 5.275, 6.652], [5.054, 3.554, 9.688], [3.365, 3.186, 11.644], [7.236, 1.981, 5.506], [2.794, 10.474, 6.17], [9.833, 9.723, 5.918], [7.792, 6.409, 5.068], [9.961, 1.299, 11.311], [4.041, 7.525, 19.128], [3.943, 6.858, 6.278], [9.776, 1.096, 9.746], [7.516, 4.09, 8.691], [10.0, 7.721, 12.1], [2.828, 7.73, 5.465], [3.059, 2.506, 7.293], [2.815, 0.906, 7.523], [6.602, 0.027, 11.593], [1.986, 8.412, 17.641], [7.517, 7.698, 14.819], [7.025, 8.329, 19.596], [3.624, 1.195, 15.317], [0.16, 5.424, 24.69], [6.815, 2.851, 16.459], [7.157, 6.945, 21.021], [9.083, 3.977, 20.044], [1.911, 8.088, 23.585], [7.159, 5.424, 24.69], [7.723, 0.603, 14.932], [1.827, 1.442, 19.401], [7.16, 6.677, 23.106], [8.218, 0.626, 19.714], [8.909, 8.088, 23.588], [5.3, 2.656, 21.486], [7.158, 3.953, 23.302], [5.406, 2.837, 23.592], [0.158, 9.203, 23.302], [8.908, 4.276, 25.117], [7.161, 0.172, 24.696], [7.157, 1.426, 23.114], [6.591, 9.722, 17.677], [0.159, 0.171, 24.696], [5.414, 9.525, 25.117], [1.909, 4.274, 25.119], [1.685, 3.53, 19.591], [8.721, 2.73, 21.495], [7.162, 9.205, 23.298], [5.339, 7.982, 21.444], [2.597, 6.397, 18.04], [0.951, 6.579, 19.083], [5.404, 1.469, 25.068], [0.287, 4.758, 20.769], [1.907, 6.717, 25.057], [7.268, 9.401, 15.858], [5.409, 6.719, 25.06], [3.658, 5.424, 24.688], [1.616, 10.002, 19.0], [3.656, 3.951, 23.3], [8.907, 9.523, 25.12], [8.911, 1.467, 25.068], [0.137, 6.837, 20.836], [8.439, 5.824, 19.975], [5.135, 9.316, 19.239], [1.906, 1.464, 25.07], [8.565, 9.43, 18.931], [5.406, 4.278, 25.114], [7.053, 1.619, 20.985], [6.943, 3.284, 19.6], [-0.223, 3.351, 18.663], [1.907, 2.834, 23.594], [0.159, 6.676, 23.104], [3.659, 6.677, 23.104], [1.912, 9.522, 25.115], [5.216, 4.926, 18.135], [8.912, 6.717, 25.062], [6.039, 5.422, 14.797], [1.936, 7.581, 21.43], [0.159, 1.424, 23.112], [5.535, 0.384, 20.392], [3.76, 4.878, 13.71], [8.907, 2.836, 23.593], [3.75, 6.744, 21.024], [3.656, 1.425, 23.112], [5.412, 8.088, 23.585], [8.913, 7.845, 21.488], [3.661, 0.171, 24.695], [3.664, 9.204, 23.301], [1.966, 4.487, 17.802], [3.59, 1.393, 20.914], [0.159, 3.951, 23.302], [2.196, 9.304, 15.299], [5.242, 9.376, 15.327], [5.589, 5.466, 20.855], [5.237, 4.087, 19.598], [8.139, 3.7, 14.03], [3.962, 2.791, 19.338], [8.52, 1.976, 11.795], [0.311, 6.979, 16.528], [2.223, 2.792, 21.462], [1.378, 4.19, 15.058], [0.602, 10.36, 17.224], [7.637, 5.886, 14.646], [3.71, 10.115, 15.903], [10.322, 8.688, 14.568], [8.34, 5.38, 16.184], [3.243, 9.936, 20.244], [2.392, 5.506, 14.447], [0.529, 8.742, 16.336], [9.74, 6.028, 13.99], [-0.016, 4.531, 16.724], [1.631, 7.036, 13.622], [7.975, 2.408, 15.321], [3.196, 5.136, 19.961], [2.988, 6.271, 15.991], [3.919, 10.201, 17.717], [9.522, 2.521, 16.125], [-0.066, 9.082, 19.638], [9.523, 4.535, 12.202], [9.016, 9.018, 16.944]]}, "run_times": ["melt and quench of 2 cells with the learned potential PET-MAD, 64 runs (173 atoms): 2,677 to 6,083 s each on 4 vCPUs (AMD EPYC, Intel Xeon).", "r²SCAN relaxation in VASP, 128 runs (173 atoms): 1,698 to 10,120 s each on 16 vCPUs (AMD EPYC, Intel Xeon).", "HSE06 single point in VASP, 4 runs (173 atoms): 1,449 to 2,208 s each on 16 vCPUs (AMD EPYC, Intel Xeon)."]}